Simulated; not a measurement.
{"formula": "TaRh4In3", "space_group": "P4/mmm", "property": "electric field gradients and quadrupole couplings", "method": {"name": "r²SCAN", "program": "dft", "known_error": "In our tests on 74 crystals, 83 quadrupole couplings of various elements lay typically 10% from the measured ones, and within 25% four times in five, though small ones can be far off."}, "notes": ["The gradients are for atoms at rest. Vzz is the tensor's principal value of largest size. A coupling is the size of eQVzz/h, for the isotope's tabulated quadrupole moment Q (Stone, IAEA, INDC(NDS)-0833, 2021). A site's number counts its element's sites in the structure's order.", "Spin–orbit coupling is left out, which can move the gradients at and beside Ta and In. In our tests it moved some heavy elements' by next to nothing, and Bi's in Bi₂Se₃ by over half."], "caution": "Some of these results are doubtful; see the notes after them.", "structure": {"cell": {"a": 3.04, "c": 14.136}, "sites": [["Ta", "1a", 0, 0, 0], ["Rh", "2h", 0.5, 0.5, 0.1193], ["Rh", "2h", 0.5, 0.5, 0.3763], ["In", "1b", 0, 0, 0.5], ["In", "2g", 0, 0, 0.2518]], "relaxed_in": "r²SCAN", "starting_structure": "a calculated one from the Alexandria database"}, "values": {"sites": {"Ta": {"Vzz_1e21_V_per_m2": 7.16, "asymmetry": 0.0, "isotope": "181Ta", "quadrupole_coupling_size_MHz": 549, "highest_NQR_line_MHz": 118}, "Rh1": {"Vzz_1e21_V_per_m2": -2.49, "asymmetry": 0.0}, "Rh2": {"Vzz_1e21_V_per_m2": 3.74, "asymmetry": 0.0}, "In1": {"Vzz_1e21_V_per_m2": -2.6, "asymmetry": 0.0, "Vzz_axis": "along c", "isotope": "115In", "quadrupole_coupling_size_MHz": 48.5, "highest_NQR_line_MHz": 8.08}, "In2": {"Vzz_1e21_V_per_m2": -4.27, "asymmetry": 0.0, "Vzz_axis": "along c", "isotope": "115In", "quadrupole_coupling_size_MHz": 79.6, "highest_NQR_line_MHz": 13.3}}}, "ground_state": {"method": "r²SCAN", "program": "dft", "energy_above_hull_meV_per_atom": 28, "magnetic_order": "none"}, "notes_on_the_results": {"notes": ["By Löwdin's projections, In1's p orbital along the axis of Vzz holds 0.72 electrons, and the two across it 0.69 each on average; In2's p orbital along the axis of Vzz holds 0.80 electrons, and the two across it 0.69 each on average. These counts move charge from anions to cations, so they compare only between sites with like neighbours, and to about 0.03 electron. In our tests an imbalance of under 0.2 electron followed the gradient poorly.", "At Ta, Rh1 and Rh2, a coarser mesh of k-points may change the gradient by up to a quarter, or by 0.04 × 10²¹ V/m² where it is small."]}, "run_times": {"this_property": ["r²SCAN single point with electric field gradients (8 atoms, 2,888 k-points): 14 s on 16 vCPUs (AMD EPYC).", "r²SCAN single point with electric field gradients (8 atoms, 1,350 k-points): 20 s on 4 vCPUs (AMD EPYC).", "r²SCAN single point (8 atoms, 676 k-points): 22 s on 4 vCPUs (AMD EPYC).", "Together these used 6.5 vCPU-minutes."]}}